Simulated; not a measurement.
{"formula": "IrB3", "space_group": "P-6m2", "property": "electric field gradients and quadrupole couplings", "method": {"name": "r²SCAN", "program": "dft", "known_error": "In our tests on 74 crystals, 83 quadrupole couplings of various elements lay typically 10% from the measured ones, and within 25% four times in five, though small ones can be far off."}, "notes": ["Spin–orbit coupling is left out, which can move the gradients at and beside Ir. In our tests it moved some heavy elements' by next to nothing, and Bi's in Bi₂Se₃ by over half."], "caution": "Some of these results are doubtful; see the notes after them.", "structure": {"cell": {"a": 2.919, "c": 4.608}, "sites": [["Ir", "1a", 0, 0, 0], ["B", "1b", 0, 0, 0.5], ["B", "2h", "1/3", "2/3", 0.3278]], "relaxed_in": "r²SCAN", "starting_structure": "a calculated one from the Open Quantum Materials Database"}, "values": {"sites": null}, "ground_state": {"method": "r²SCAN", "program": "dft", "energy_above_hull_meV_per_atom": 132, "magnetic_order": "none"}, "notes_on_the_results": {"notes": ["The gradients are for atoms at rest. Vzz is the tensor's principal value of largest size, in 10²¹ V/m², and η its asymmetry. C_Q is the size of eQVzz/h, for ¹⁹¹Ir, which has spin 3/2 and Q = +816 mb (Stone, IAEA, INDC(NDS)-0833, 2021). A site's number counts its element's sites in the structure's order. None is given as a value, since a gradient at Ir didn't settle.", "The gradient at Ir didn't settle, since its Vzz of about +0.54 changes by 0.18 on a coarser mesh of k-points.", "Vzz at other sites: B1 +0.62, B2 −0.69.", "At another element's site that isn't called unsure, a coarser mesh of k-points may change the gradient by up to a quarter, or by 0.04 × 10²¹ V/m² where it is small."]}, "run_times": {"this_property": ["r²SCAN single point with electric field gradients (4 atoms, 34,656 k-points, 800 eV cutoff): 29 s on 16 vCPUs (AMD EPYC).", "r²SCAN single point with electric field gradients (4 atoms, 14,112 k-points, 800 eV cutoff): 58 s on 4 vCPUs (Intel Xeon).", "Together these used 12 vCPU-minutes."]}}